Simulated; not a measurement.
{"formula": "BaIn2Se4", "space_group": "I422", "property": "spin–orbit splittings at the band edges", "method": {"name": "r²SCAN with spin–orbit coupling", "program": "dft", "known_error": "In our tests on 11 semiconductors with no atom heavier than tellurium, r²SCAN's split-off energies were typically 5% under the measured ones (in Carrier and Wei, arXiv:cond-mat/0403409), while its gaps are usually too narrow, and its spin splittings have had only one test against measurement (Sakano et al., arXiv:1205.3005)."}, "notes": ["The bands, and so the gap, were made self-consistent with spin–orbit coupling, with no atom moved.", "Coordinates of k are in the reciprocal axes of the conventional cell.", "The remaining notes are on the crystal's structure and ground state.", "The gap in r²SCAN+rVV10 is typically 20 to 30% too narrow, by our tests."], "caution": "The crystal's structure or ground state is in some doubt; see the notes after the results.", "structure": {"cell": {"a": 8.036, "c": 6.711}, "sites": [["Ba", "2a", 0, 0, 0], ["In", "4c", 0, 0.5, 0], ["Se", "8j", 0.1755, 0.6755, 0.25]], "relaxed_in": "r²SCAN+rVV10", "starting_structure": "a calculated one from the Alexandria database"}, "values": {"r²SCAN_gap_without_the_coupling_eV": 2.39, "r²SCAN_gap_with_the_coupling_eV": 2.25, "valence_top_at": "Γ", "conduction_bottom_at": "near k = (0, 0, 0.51)", "valence_spin_splitting_meV": 0, "valence_spin_splitting_coefficient_α_eV_Å": 0.11, "conduction_spin_splitting_meV": 14}, "measured": ["Measured on BaIn2Se4 (Fddd): band gap 2.62 eV (single crystal, 11 K, optical energy gap)."], "ground_state": {"method": "r²SCAN+rVV10", "program": "dft", "energy_above_hull_meV_per_atom": 28, "magnetic_order": "none"}, "notes_on_the_results": {"notes": ["Without the coupling, neither edge is a threefold level that lies clear of the other bands, so no split-off energy is given.", "Spins at the valence edge: the band's two branches lie within 1 meV of each other. Near Γ they part by 2αk, with a linear coefficient α of 0.11 eV Å along [0 0 1] and next to nothing across it. The spins keep mostly to one axis, along [0 0 1]. Their component along it makes up 100% of their squared length, with each direction of k weighted by its splitting squared. Rashba's pattern makes up 0% of the spins' squared length, with the same weights.", "Spins at the conduction edge: the band's two branches lie 14 meV apart, with their spins along [0 0 1]. The edge is a valley away from the k-points at which time reversal makes them meet, so it has no linear coefficient.", "The remaining notes are on the crystal's structure and ground state.", "The crystal lies 28 meV per atom above another structure of this formula, one from the Materials Project in space group Fddd."]}, "run_times": {"this_property": ["r²SCAN single point, 2 runs (7 atoms): 6 s (45 k-points) and 12 s (192 k-points) on 4 vCPUs (AMD EPYC).", "r²SCAN single point with band energies, 3 runs (7 atoms, 45 k-points): from 7 s (bands at 7 k-points) to 10 s (bands at 21 k-points) on 4 vCPUs (AMD EPYC), summing to 26 s.", "r²SCAN+SOC single point with band energies (7 atoms, 45 k-points, with a search for the band edges over many further k-points): 29 s on 16 vCPUs (AMD EPYC).", "Together these used 11 vCPU-minutes."]}}